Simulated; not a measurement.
{"material": "amorphous Al₅₉Si₂₂La₁₉ oxide", "family": "amorphous high-κ oxides", "design": {"base": "Al", "second": "La", "second_percent": 19, "third": "Si", "third_percent": 22, "fourth": null, "fourth_percent": 0, "nitrogen": 0}, "nominal_atomic_percent": {"Al": 22.61, "La": 7.28, "O": 61.69, "Si": 8.43}, "method": "The learned potential PET-MAD-S 1.6 cooled 6 melts of about 100 atoms (starting temperature 3600 to 4200 K) at 80 to 92 K/ps, with its pressure corrected to DFT's, to 45% of their starting temperature, and then to 300 K in a few ps. r²SCAN+rVV10 then relaxed each glass's atoms and volume at 0 K. Springs kept the hot anions from pairing. So fast a quench leaves more disorder than a real glass has, and the composition may really crystallise or unmix. VASP then calculated the cells in r²SCAN+rVV10 at one k-point, without spin. A cell counts as relaxed if no force is over 0.15 eV/Å. A learned potential proposes how the ions follow a strain or a field, and directions in which it slides are pinned. That can leave one cell's modulus a fifth too high. The moduli are Voigt's averages, an upper bound. Neighbours are counted within 1.32 times the cation's usual distance to its three nearest anions, and their means are over the cations. The mean bond length averages each kind of bond's median. The formation energy is from the elements' crystals and molecules, whose runs had their own cutoff and k-meshes, with no correction. ε∞ and the Born charges are plain r²SCAN's. The spectrum is VASP's r²SCAN+U, with a U of 3 eV on La's 4f shell, in Dudarev's form. It is of independent electrons on a 2×2×2 mesh, with the empty bands raised by HSE06's shift from r²SCAN+U's levels. Tauc's line is fitted where α is 30,000 to 200,000 per cm, and no gap is given where it ends well below the cells' lowest transitions. The index is at 633 nm, from ε∞ in a finite field, with that spectrum's dispersion.", "check_against_measurements": {"summary": "Against measurements on dense films and bulk glasses of oxides and oxynitrides, this method's mean error, and its root-mean-square error in a change, were: density 1% low and 5% (45 cases); Young's modulus 18% low and 21% (29 cases); index 1% high and 3% (34 cases); dielectric constant κ 3% low and 37% (76 cases); Tauc gap 13% low and 23% (31 cases, and 1 with no value). Over amorphous materials of all sorts, they were 1% high and 2% for 50 bond lengths, and 1% high and 13% for 53 coordination numbers. No formation energy or thermal conductivity was compared. Those cases had no U on La, so the Tauc gap and the index with it haven't been compared with measurements.", "properties": {"density": {"bar": "met", "least_change_taken_as_resolved": "12%"}, "Young's modulus": {"bar": "missed, with an error in a change of 21% (23% among films), against a bar of 11% and 64% for predicting no change", "least_change_taken_as_resolved": "26%"}, "refractive index": {"bar": "missed, with an error in a change of 4.1% among films, against a bar of 3.5% and 19% for predicting no change", "least_change_taken_as_resolved": "7%"}, "dielectric constant κ": {"bar": "missed, with an error in a change of 37% (45% among films), against a bar of 15% and 90% for predicting no change", "least_change_taken_as_resolved": "57%"}, "Tauc gap": {"bar": "missed, with an error in a change of 23%, against a bar of 9% and 39% for predicting no change", "least_change_taken_as_resolved": "26%"}, "mean bond length": {"bar": "missed, with an error in a change of 2.7% among films, against a bar of 2% and 22% for predicting no change", "least_change_taken_as_resolved": "4%"}, "mean coordination number": {"bar": "missed, with an error in a change of 13% (15% among films), against a bar of 10% and 69% for predicting no change", "least_change_taken_as_resolved": "17%"}}}, "density_g_per_cm3": {"mean": 3.652, "standard_error": 0.055, "cells": 6}, "youngs_modulus_gpa": {"mean": 94.574, "standard_error": 3.694, "cells": 4}, "refractive_index": {"mean": 1.71, "standard_error": 0.012, "cells": 4}, "static_dielectric_constant": {"mean": 10.762, "standard_error": 0.575, "cells": 4}, "tauc_gap_ev": {"mean": 6.198, "standard_error": 0.113, "cells": 4}, "mean_coordination": {"mean": 4.771, "standard_error": 0.081, "cells": 6}, "mean_bond_length_angstrom": {"mean": 1.974, "standard_error": 0.015, "cells": 6}, "formation_energy_ev_per_atom": {"mean": -3.28, "standard_error": 0.007, "cells": 6}, "reuss_lower_bound_on_youngs_modulus_gpa": 84.22, "neighbours": {"Al": {"O": {"number": 4.287, "median_distance_angstrom": 1.779}}, "La": {"O": {"number": 7.159, "median_distance_angstrom": 2.555}}, "O": {"Al": {"number": 1.567, "median_distance_angstrom": 1.779}, "La": {"number": 0.847, "median_distance_angstrom": 2.555}, "Si": {"number": 0.548, "median_distance_angstrom": 1.631}}, "Si": {"O": {"number": 4.0, "median_distance_angstrom": 1.631}}}, "spectrum": {"note": "Near and below the gap it includes the defect states that so fast a quench leaves.", "photon_energy_ev": [5.2, 5.7, 6.2, 6.7, 7.2, 7.7, 8.2, 8.7, 9.2], "epsilon_2": [0.002, 0.013, 0.046, 0.168, 0.464, 0.985, 1.586, 2.054, 2.421]}, "notes_on_the_results": {"remarks": ["Cell 1 gave no elastic constants. They came out unstable, which this method's noise can cause.", "Cell 6 gave no elastic constants. They came out unstable, which this method's noise can cause.", "HSE06's highest filled and lowest empty levels at Γ, which may be a defect's, lie 5.41, 5.63, 5.10, 5.69 eV apart in the cells. It puts the six levels on each side of the gap 1.19 eV further apart, on average, than r²SCAN+U does.", "Tauc's line is fitted to the cells' mean r²SCAN+U spectrum of independent electrons, raised by that much, where α is 30,000 to 200,000 cm⁻¹. α first reaches 10,000 cm⁻¹ at 6.30 eV and 100,000 cm⁻¹ at 7.35 eV.", "The cells' own indices are 1.707, 1.710, 1.740, 1.683, and those cells' mean density is 3.701 g/cm³."]}, "run_times": ["melt and quench on the learned potential PET-MAD-S 1.6 (with VASP's single points, to correct its pressure), 6 runs (99 to 102 atoms): 2,901 to 5,068 s each on 4 vCPUs (AMD EPYC, Intel Xeon).", "r²SCAN+rVV10 relaxation in VASP, 6 runs (99 to 102 atoms): 300 to 966 s each on 16 vCPUs (AMD EPYC, Intel Xeon).", "r²SCAN response to a field in VASP, 4 runs (99 to 102 atoms): 908 to 1,884 s each on 16 vCPUs (AMD EPYC, Intel Xeon).", "r²SCAN+rVV10 force constants in VASP, 4 runs (99 to 102 atoms): 519 to 907 s each on 16 vCPUs (AMD EPYC).", "r²SCAN+rVV10 elastic constants in VASP, with no result, 2 runs: 1,074 to 1,087 s each on 16 vCPUs (AMD EPYC).", "HSE06 levels in VASP, 4 runs (99 to 102 atoms): 146 to 223 s each on 16 vCPUs (AMD EPYC, Intel Xeon).", "r²SCAN+rVV10 elastic constants in VASP, 4 runs (99 to 102 atoms): 793 to 1,493 s each on 16 vCPUs (AMD EPYC, Intel Xeon).", "r²SCAN+U levels in VASP, 4 runs (99 to 102 atoms): 114 to 200 s each on 4 vCPUs (AMD EPYC).", "r²SCAN+U optical spectrum in VASP, 4 runs (99 to 102 atoms): 667 to 895 s each on 16 vCPUs (AMD EPYC, Intel Xeon)."]}